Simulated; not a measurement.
{"formula": "CsTi2Br7", "space_group": "P2_1/m", "property": "orbital make-up of the electronic states", "method": {"name": "r²SCAN+U+rVV10 (U = 1.4 eV on Ti), with Löwdin's projections of the states", "program": "our DFT code", "known_error": "In our tests on eleven compounds of Cr to Ni, VASP's U, which acts on other orbitals than our DFT code's, gave the d states 1 to 9 points more of the valence edge, in one made the lowest empty state another band's, and moved the d states' centre up by up to 0.4 eV and the anion's p down by up to 0.6 in the five where those were compared, while another choice of orbitals often changes a share by 10 to 60% of itself."}, "notes": ["Our DFT code projects the states on free atoms' orbitals, made orthogonal by Löwdin's method, and our own script averages over energy, so counts and shares are approximate.", "A shell's centre is the mean energy of the middle 80% of its filled states, over all its element's atoms, and its marks are the means around their 10% and 90% points. Its count includes its share of the bonds, so a formally empty shell has one too.", "Energies are from the valence-band top, and states are counted down to −17 eV. A shell may have gaps between its marks, so its centre is a mean and needn't be a level. Weight in a distant band can pull a mark far out, and the centre too.", "The U lowers the filled states of the shell that it acts on and raises the empty ones, so these figures depend on its size.", "The shares of the highest filled and the lowest empty state are means over any states that are degenerate with them. Those within 0.3 eV can differ, since a flatter band nearby can outweigh that state.", "The rest of the states lies in shells that aren't named, such as most elements' outer s, or in no orbital, as between the atoms. Most metals' empty p shells aren't projected on, so their neighbours' counts and shares take in part of that weight.", "The empty d shell of Cs isn't projected on, so the other atoms' shares take in part of that weight.", "These states are calculated without spin–orbit coupling, which would split Br 4p and Cs 5p.", "The remaining notes are on the crystal's structure and ground state.", "In our tests on five chlorides and bromides, the gap in r²SCAN with a U was up to 1.5 eV too narrow.", "r²SCAN+U+rVV10 can choose the wrong magnetic order, or give one to a crystal that really has none.", "A U can give moments to a compound with one d electron that really has none, as it does the metal SrVO₃, and VO₂, whose ions really pair."], "caution": "The crystal's structure or ground state is in some doubt; see the notes after the results.", "structure": {"cell": {"a": 6.634, "b": 12.314, "c": 7.57, "beta": 91.11}, "sites": [["Cs", "2e", 0.0693, 0.25, 0.3668], ["Ti", "4f", 0.4049, 0.1112, 0.8572], ["Br", "2e", 0.1002, 0.25, 0.8683], ["Br", "2e", 0.5585, 0.25, 0.0966], ["Br", "2e", 0.563, 0.25, 0.6322], ["Br", "4f", 0.2476, 0.0017, 0.6257], ["Br", "4f", 0.2615, 0.5012, 0.1171]], "relaxed_in": "r²SCAN+U+rVV10 (U = 1.4 eV on Ti)", "starting_structure": "a guess, made by putting other elements into another crystal's structure, and relaxing or resizing it with learned potentials"}, "values": {"filled_shells": {"Cs 5p": {"electrons_per_atom": 6.0, "centre_eV": -7.35, "lower_mark_eV": -7.4, "upper_mark_eV": -7.3}, "Ti 3d": {"electrons_per_atom": 2.5, "centre_eV": -1.91, "lower_mark_eV": null, "upper_mark_eV": 0.0}, "Br 4p": {"electrons_per_atom": 5.4, "centre_eV": -2.36, "lower_mark_eV": -3.8, "upper_mark_eV": -1.1}}, "shares_within_0.3_eV_of_the_valence_band_top_percent": {"Ti 3d": 78, "Br 4p": 21, "the rest": 1}, "shares_within_0.3_eV_of_the_conduction_band_bottom_percent": {"Ti 3d": 86, "Br 4p": 12, "the rest": 2}, "shares_of_the_highest_filled_state_percent": {"Ti 3d": 70, "Br 4p": 28, "the rest": 1}, "shares_of_the_lowest_empty_state_percent": {"Ti 3d": 83, "Br 4p": 14, "the rest": 3}}, "ground_state": {"method": "r²SCAN+U+rVV10", "program": "our DFT code", "energy_above_hull_meV_per_atom": 0, "magnetic_order": "antiferromagnetic"}, "notes_on_the_results": {"notes": ["Part of Ti 3d lies far down, among the s bands, which pull its lower mark down to −5.7 eV, so that isn't given as a value.", "The highest energy at which Cs 5p holds most of the states is −7.29 eV, and the next band begins 2.80 eV above that.", "The remaining notes are on the crystal's structure and ground state.", "The electrons with a U may settle in several states, and this is the lowest that a search found in this cell."]}, "run_times": {"this_property": ["Our DFT code, r²SCAN+U+rVV10 single point with density of states (20 atoms, 48 k-points, 360-point k-mesh for the density of states, spin-polarised): 4.8 min on 16 vCPUs (Intel Xeon)."]}}